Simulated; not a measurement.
{"property": "adsorption energy", "adsorbate": "GaMe3", "adsorbate_name": "trimethylgallium", "adsorbate_formula": "C3H9Ga", "surface": "bare TiC(100)", "series": ["Adsorption of the compounds MMe3 on bare TiC(100), changing the central atom M", "Adsorption of GaMe3 on the bare (100) faces of cubic nitrides and carbides, changing the compound"], "definition": "The energy of the slab with one adsorbate, less those of the relaxed clean slab and the free adsorbate, so that a negative one means binding. It has no zero-point, thermal or spin–orbit term.", "method": "Plane-wave PAW DFT, with a dipole correction and Gaussian smearing of 0.2 eV, extrapolated to none. r²SCAN+rVV10 relaxed the slabs at a cutoff of 570 eV with a shifted 2×2 mesh, and their energies are single points with a Γ-centred 3×3 mesh. rev-vdW-DF2 and vdW-DF2 each relaxed the lowest structure and its references again, with no search of its own (so a looser form may be lower in it) and with the slab scaled to its own lattice, at 510 eV (570 for vdW-DF2). The free adsorbate is in a box, at Γ with 0.01 eV of smearing, relaxed from a conformer that the learned potential OrbMol chose. The DFT code's cutoffs are the middle of a smooth edge, and its single points have its search for lower electronic states. The slab's runs have no spin.", "slab": "The slab was cut from the bulk crystal, with 4 atomic layers. The lowest 2 are held at the bulk's places. Its cell has 52 Ti and 52 C, and one adsorbate on one side, which is 0.82 per nm².", "search": "The learned potential PET-MAD with D3 and another learned potential proposed poses from 240 starts and 48 further moves. DFT took a few steps in 13 trials, and went on to relax 7. The search was for the whole molecule, and didn't look for its reactions, whose products may lie much lower. Starts were put in contact, so a barrier may lie between the gas and a structure here.", "known_errors": "Against 5 measured energies of small molecules on RuO₂, IrO₂ and TiN, r²SCAN+rVV10 failed our check. It missed them by 0.47 eV on average (41% of their mean), mostly binding too strongly. The other methods' errors in the energies were 31% in rev-vdW-DF2, 17% in vdW-DF2 and 36% in RPBE. None of those adsorbates had Ga. Against the RPA on its own structures, on Cu, Ru, Mo and TiN, r²SCAN+rVV10 bound molecules more strongly by 0.42 eV on average (44%, in 38 cases), and atoms and radicals by 0.45 eV (12%, in 17). rev-vdW-DF2 did so by 21% and 13%. In 70 random cases, two searches that were at least as thorough as this one differed by over 0.05 eV in five (by up to 1.2 eV, or about 50%), and in a sixth only one of them found a minimum with the molecule whole. So a lower structure is missed in a few per cent or more. In 25 cases, 1.3 to 2 times the area moved the energy by 0.02 eV on average (1%), and 0.19 at most. On ten metallic faces two more held layers moved CO's and O's energies by 0.06 eV on average (2%), and by 0.13 at most.", "adsorption_energy_eV": {"r²SCAN+rVV10": -1.54, "rev-vdW-DF2": -1.29, "vdW-DF2": -0.76}, "agreement": "The 3 functionals agree on the sign. They span 0.78 eV, or 51% of r²SCAN+rVV10's value.", "lower_product_from_another_start": {"about": "So in r²SCAN+rVV10 the whole adsorbate is at best metastable. The barrier to this wasn't calculated and may be high, and other products may lie lower.", "binding": "It is split into C2H6Ga (bonded to the surface's C) and CH3 (bonded to the surface's C and Ti). Within the adsorbate 1 Ga–C bond opened.", "energy_from_the_same_zero_eV": {"r²SCAN+rVV10": -1.81, "rev-vdW-DF2": -1.61, "vdW-DF2": -0.84}}, "log10_of_the_desorption_rate_per_s": {"about": "Only an estimate, which takes the binding energy for the barrier. Its prefactor of 1e16 per second is assumed, and could be off by two or three powers of ten. Each 0.1 eV of error in the energy is about another, and r²SCAN+rVV10 mostly binds too strongly, so the true rate is probably higher, and may lie outside the range. A reaction may come first.", "150 °C": {"r²SCAN+rVV10": -2, "range_over_the_functionals": [-2, 7]}, "300 °C": {"r²SCAN+rVV10": 2, "range_over_the_functionals": [2, 9]}}, "in_r²SCAN+rVV10": {"geometry": {"about": "A bond here is a distance within 0.4 Å of the sum of two covalent radii, or 0.3 Å with H.", "binding": "Its Ga is bonded to 1 C of the surface; 2 of its C are each bonded to 1 Ti of the surface.", "bonds_to_the_surface": {"adsorbate Ga (which had bonds to 3 C) to surface C (which had bonds to 5 Ti)": {"ang": [2.12], "bond_index_ICOBI": [0.57]}, "adsorbate C (which had bonds to 1 Ga and 3 H) to surface Ti (which had 5 C among its neighbours)": {"ang": [2.67, 2.67], "bond_index_ICOBI": [0.14, 0.14]}}, "height_of_its_lowest_Ga_over_the_outermost_C_and_Ti_ang": 2.17, "its_most_changed_bonds_free_and_adsorbed_ang": {"Ga–C": [[1.96, 2.025], [1.96, 2.025], [1.96, 1.988]]}, "angles_free_and_adsorbed_deg": {"at its bonded Ga": [[119.9, 120.0, 120.1], [109.2, 109.9, 109.9]]}, "largest_move_in_the_slab_but_for_H_ang": {"Ti": 0.08}, "shortest_distance_to_its_periodic_images_ang": 5.88}, "parts_of_the_energy_eV": {"straining_the_slab": 0.11, "straining_the_adsorbate": 0.78, "between_its_periodic_images_without_the_slab": 0.0, "joining_the_two_in_those_shapes": -2.43}, "rVV10's_term_within_the_whole_eV": -0.51, "bader_charges_e": {"net_on_the_adsorbate's_atoms": -0.18, "at_its_closest_bonds_before_and_after": {"adsorbate Ga (which had bonds to 3 C)": [1.31, 1.25], "surface C (which had bonds to 5 Ti)": [-1.74, -1.82], "adsorbate C (which had bonds to 1 Ga and 3 H)": [-0.41, -0.47], "surface Ti (which had 5 C among its neighbours)": [1.78, 1.8]}}, "dipole_of_the_free_adsorbate_debye": 0.0, "work_function_clean_and_covered_eV": [4.51, 4.55], "d_band_centre_of_the_clean_site_from_the_fermi_level_eV": {"Ti": 1.78}, "structure": {"about": "In Å, from the slab's nearest atom, with z along the outward normal.", "cell_ang": [[11.016, 0.0, 0.0], [0.0, 11.016, 0.0], [0.0, 0.0, 28.0]], "adsorbate": ["Ga -0.26 0.17 2.10", "C 1.21 -0.80 3.02", "H 1.04 -0.70 4.09", "H 2.20 -0.41 2.79", "H 1.23 -1.87 2.79", "C -2.05 -0.62 2.63", "H -1.88 -1.65 2.95", "H -2.98 -0.62 2.05", "H -2.29 0.00 3.50", "C -0.22 2.13 2.63", "H -0.89 2.11 3.49", "H 0.79 2.37 2.96", "H -0.57 2.99 2.05"], "nearest_atoms_of_the_slab": ["C 0.00 0.00 0.00", "Ti -0.43 2.14 -0.04", "Ti -2.14 -0.43 -0.04", "C -0.86 4.26 -0.03", "C -4.26 -0.85 -0.03", "Ti 2.14 0.42 -0.12", "Ti 0.43 -2.14 -0.12", "C 1.70 2.56 -0.02", "C -1.71 -2.56 -0.03", "C 2.55 -1.70 -0.04", "C -2.57 1.71 -0.01", "Ti 1.27 4.67 -0.13", "Ti -3.82 -2.97 -0.13", "Ti -4.67 1.28 -0.12", "Ti -2.98 3.82 -0.12", "C 4.23 0.85 -0.02", "C 0.85 -4.23 -0.02"]}}, "as_the_other_functionals_relaxed_it": {"rev-vdW-DF2": {"lattice_longer_by_percent": 0.0, "bond_from_its_Ga_to_C_ang": 2.15}, "vdW-DF2": {"lattice_longer_by_percent": 2.0, "binding": "Its Ga is bonded to 1 C of the surface.", "bond_from_its_Ga_to_C_ang": 2.33}}, "orbital_levels_from_the_vacuum_eV": {"about": "An empty level within 1.2 eV of the vacuum is left out.", "r²SCAN+rVV10": {"free_adsorbate": {"highest_filled": -6.41}}}, "runs_below": "They are those on the slab with its adsorbate, and any that ran out of memory. The references' had like inputs, and are left out with their warnings. The first steps were stopped after six on purpose, which the DFT code can call a failure.", "run_times": ["relaxations with a learned potential, and not DFT (117 atoms): 26 s on one shared H100.", "search for poses with the learned potential PET-MAD-S 1.6.0 and D3 (117 atoms): 1,239 s on 16 vCPUs (AMD EPYC).", "r²SCAN+rVV10 first steps from several poses in the DFT code, 4 runs (117 atoms): 660 to 1,756 s each on 8 vCPUs (AMD EPYC, Intel Xeon).", "r²SCAN+rVV10 relaxation, 7 runs (117 atoms): 135 to 774 s each on 8 vCPUs (AMD EPYC, Intel Xeon).", "r²SCAN+rVV10 single point, 2 runs (117 atoms): 285 to 502 s each on 16 vCPUs (Intel Xeon).", "rev-vdW-DF2 relaxation, 2 runs (117 atoms): 250 to 503 s each on 8 vCPUs (AMD EPYC, Intel Xeon).", "rev-vdW-DF2 single point, 2 runs (117 atoms): 62 to 147 s each on 16 vCPUs (AMD EPYC, Intel Xeon).", "vdW-DF2 relaxation, 2 runs (117 atoms): 254 to 357 s each on 8 vCPUs (AMD EPYC, Intel Xeon).", "vdW-DF2 single point, 2 runs (117 atoms): 102 to 201 s each on 16 vCPUs (AMD EPYC, Intel Xeon).", "run in the DFT code that needed more memory: 390 s on 8 vCPUs (AMD EPYC)."]}